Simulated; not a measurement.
{"property": "core-level binding energies and their shifts (XPS)", "surface": "bare NiSi(010), in the setting Pnma, whose b is the shortest axis", "species": "TaF5 (tantalum pentafluoride), adsorbed whole. Its Ta is bonded to 1 Ni of the surface; 1 of its F is bonded to 1 Si of the surface; 1 of its F is bonded to 1 Ni of the surface.", "structure_from": "r²SCAN+rVV10 in our DFT code relaxed it, after a search with a learned potential. It's the lowest structure found in which the adsorbate stays whole, but the search also met a lower product of a reaction. In that functional it lies at -1.59 eV from the clean slab and the free adsorbate.", "series": ["Core levels after adsorption of compounds of Ta on bare NiSi(010), in the setting Pnma, whose b is the shortest axis, changing the ligands", "Core levels after adsorption of TaF5 on bare silicides and aluminides, changing the compound"], "slab": "The slab was cut from the bulk crystal, with 5 atomic layers. The lowest 2 are held at the bulk's places. Here its cell has 40 Ni, 40 Si, Ta and 5 F in all, on 1.13 nm², which makes 0.89 of the added species per nm². This five-layer slab takes a (1×2) distortion of up to 0.5 Å, which is calculated and not a measured one, and an adsorbate can change it. The clean face is metastable, as a rearranged form of a slab of 80 atoms lies about 0.1 eV lower in r²SCAN+rVV10.", "definition": "A binding energy is the energy that takes one electron out of that atom's core shell, with the other electrons relaxed and the nuclei held, as in the main line of an X-ray photoelectron spectrum (XPS). It counts from the Fermi level. For a shift from a gas, the clean face's work function is added. A shift is this line less the other, so that a positive one is a higher binding energy. Its initial-state part is the change in the depth of the shell's Kohn–Sham level without a hole, and its final-state part is the rest, which is negative where the hole is better screened. Satellites, multiplets and vibrations are left out.", "method": "Plane-wave PAW DFT in VASP 6.6.1, in r²SCAN, RPBE and PBEsol, all on that one structure, with a cutoff of 450 eV, real-space projectors, Gaussian smearing of 0.15 eV, a shifted 3×3 mesh, and the Coulomb kernel cut off across the vacuum. The PAW files are Ni, Si_GW, Ta_pv and F. Each energy is the difference of two self-consistent total energies, with and without the hole (ΔSCF). The hole is spherical and has no spin, and the rest of the core is frozen. The runs have no spin. The electron goes to the Fermi level. Our own classical correction, for a charge and its mirror image with the calculated dipole, takes out the repulsion of the hole's periodic images. Charges are Bader's, from critic2, and count the hole's own. They're only a rough guide to a shift, since a hole makes its atom's basin swell, and the border between two atoms of one element moves easily. So a species' gain of Bader electrons overstates what the hole draws from the slab, most of all where its atom is bonded to the surface. A bond here is a distance within about 0.4 Å of the sum of two covalent radii.", "scale": "The calculation gives only differences, so each functional is made to match one measured line of each element, which no shift depends on: Ta 4f7/2 at 21.6 eV from the Fermi level in tantalum (as given by the X-Ray Data Booklet); F 1s at 694.31 eV in HF gas (as given by Beach, 1985); Ni 2p3/2 at 852.8 eV from the Fermi level in NiAl (as given by Hsu et al., 1988); Si 2p3/2 at 107.1 eV in SiH4 gas (our estimate from the 107.3 eV that Ozaki et al., 2016 give for Si 2p, which we take for the doublet's centre).", "known_errors": "Our lab check was on faces of metals, clean and with atoms or small molecules. r²SCAN missed 19 measured shifts of the substrate's own top atoms by 0.07 eV on average, or 20% of their mean size (RPBE by 0.06 eV and PBEsol by 0.06 eV), and by 0.1 at most, and had the right sign in 15 of the 15 of 0.2 eV or more. It missed 34 binding energies by 0.20 eV on average, or 0.05% (RPBE by 0.26 eV and PBEsol by 0.27 eV), and by 0.7 at most. In a change of those from one species or surface to another it missed by 0.29 eV, or 23% of the changes' mean size. That met our own marks. It had no case like this one, with such a species on this sort of substrate, so these values' errors may be larger. A transition metal's own line in a compound is less sure: r²SCAN missed 6 measured shifts of Ti, Cr, Fe and Co between gases by 0.45 eV on average, or 18% (HSE06 by 0.30 eV). The scale of Ta and Ni is set in a metallic crystal, and carries over to other materials less well. On such scales r²SCAN's binding energies of gases were off from measurements by -0.1 to +0.1 eV for Sn, -1.2 to -0.3 eV for Ti, -1.1 to -0.3 eV for Cr, +0.3 to +0.4 eV for Fe and +0.2 to +0.9 eV for Co (at most 0.3%), and no other element was tested. A distance between such a line and another element's has that error too, and shifts between like compounds should be surer. On the molecules by which we chose the PAW files, r²SCAN's shifts differed on average from those of all-electron PySCF, whose whole core relaxes, by 0.19 eV for Ta (6%; 3 molecules; 0.07 eV in the final-state part alone), 0.03 eV for F (3%; 8 molecules; 0.01 eV in the final-state part alone), 0.08 eV for Ni (8%; 3 molecules; 0.23 eV in the final-state part alone) and 0.18 eV for Si (7%; 6 molecules; 0.11 eV in the final-state part alone). In tests on Al, Cu or Ru, a line moved by 0.02 eV on average and 0.07 at most with the holes twice as far apart, at the same coverage (6 holes, in PBEsol); by 0.01 eV on average and 0.02 at most with a finer k-mesh (6 holes, in PBEsol); by 0.04 eV on average and 0.14 at most with a cutoff of 600 eV and exact projectors (6 holes, in r²SCAN). At the top of a tall species the holes' distance moved one by 0.11 eV. No thicker slab of a metal was tested. No shift of a surface species from a free molecule was checked against measurements, and such a one also has the error of the face's vacuum level. The lines are for this coverage, and include the field of the species in the other cells. In three PBEsol tests outside metals, a quarter of the coverage moved a line by 0.14 to 0.37 eV, or 14 to 27% of the species' change to the vacuum level. A line also depends on its structure: bonds 0.02 Å shorter moved one molecule's Hf 4f by 0.22 eV.", "doubts_on_the_structure": ["It counts as whole, but has 1 Ta–F bond stretched by over 18%, and so has gone part of the way to a reaction."], "substrate": {"about": "Its own lines are of a hole in a supercell of 96 atoms of the bulk crystal, at the slab's calculated lattice. The scales' crystals have lattices of their own, so even a pure metal's line can differ a little from the one that sets its scale.", "binding_energy_eV": {"Ni 2p3/2": {"r²SCAN": 853.74, "RPBE": 853.68, "PBEsol": 853.66}, "Si 2p3/2": {"r²SCAN": 99.57, "RPBE": 99.68, "PBEsol": 99.77}}, "clean_face's_work_function_eV": {"r²SCAN": 4.72, "RPBE": 4.54, "PBEsol": 4.73}, "work_function_with_the_species_in_r²SCAN_eV": 5.2}, "lines": [{"line": "Ta 4f7/2", "atom": "Ta1", "which_is": "Ta in TaF5, bonded to 5 F, and to Ni of the surface", "atoms_like_it_with_itself": 1, "bond_lengths_ang": {"F": [1.84, 1.86, 1.93, 1.93, 2.25], "surface Ni": [2.53]}, "height_over_the_clean_face's_outermost_heavy_atom_ang": 2.3, "binding_energy_eV": {"r²SCAN": 26.37, "RPBE": 26.03, "PBEsol": 25.94}, "shifts": [{"from": "free TaF5's Ta bonded to 5 F", "eV": {"r²SCAN": -4.89, "RPBE": -4.76, "PBEsol": -4.66}, "initial-state_part_in_r²SCAN_eV": -0.65, "final-state_part_in_r²SCAN_eV": -4.24}], "in_r²SCAN": {"bader_charge_without_and_with_the_hole_e": [2.8, 2.39], "species'_gain_of_bader_electrons_with_the_hole": 1.18, "correction_for_the_hole's_images_already_included_eV": 0.0}}, {"line": "F 1s", "atom": "F2", "which_is": "F in TaF5, bonded to Ta, and to Si of the surface", "atoms_like_it_with_itself": 1, "bond_lengths_ang": {"Ta": [2.25], "surface Si": [1.71]}, "height_over_the_clean_face's_outermost_heavy_atom_ang": 1.5, "binding_energy_eV": {"r²SCAN": 686.11, "RPBE": 685.98, "PBEsol": 686.08}, "shifts": [{"from": "free TaF5's F bonded to Ta (the mean of 5 such atoms, at 693.10 eV in r²SCAN, which lie from 692.56 to 693.46)", "eV": {"r²SCAN": -2.27, "RPBE": -2.36, "PBEsol": -2.27}, "initial-state_part_in_r²SCAN_eV": 0.35, "final-state_part_in_r²SCAN_eV": -2.62}], "in_r²SCAN": {"bader_charge_without_and_with_the_hole_e": [-0.86, -0.1], "species'_gain_of_bader_electrons_with_the_hole": 0.4, "correction_for_the_hole's_images_already_included_eV": -0.01}}, {"line": "F 1s", "atom": "F3", "which_is": "F in TaF5, bonded to Ta, and to Ni of the surface", "atoms_like_it_with_itself": 1, "bond_lengths_ang": {"Ta": [1.93], "surface Ni": [2.21]}, "height_over_the_clean_face's_outermost_heavy_atom_ang": 2.5, "binding_energy_eV": {"r²SCAN": 685.02, "RPBE": 684.95, "PBEsol": 685.02}, "shifts": [{"from": "free TaF5's F bonded to Ta (the mean of 5 such atoms, at 693.10 eV in r²SCAN, which lie from 692.56 to 693.46)", "eV": {"r²SCAN": -3.36, "RPBE": -3.39, "PBEsol": -3.33}, "initial-state_part_in_r²SCAN_eV": -0.55, "final-state_part_in_r²SCAN_eV": -2.81}], "in_r²SCAN": {"bader_charge_without_and_with_the_hole_e": [-0.68, -0.02], "species'_gain_of_bader_electrons_with_the_hole": 0.6, "correction_for_the_hole's_images_already_included_eV": -0.03}}, {"line": "F 1s", "atom": "F4", "which_is": "F in TaF5, bonded to Ta", "atoms_like_it_with_itself": 2, "bond_lengths_ang": {"Ta": [1.86]}, "height_over_the_clean_face's_outermost_heavy_atom_ang": 3.8, "binding_energy_eV": {"r²SCAN": 684.9, "RPBE": 684.89, "PBEsol": 684.95}, "shifts": [{"from": "free TaF5's F bonded to Ta (the mean of 5 such atoms, at 693.10 eV in r²SCAN, which lie from 692.56 to 693.46)", "eV": {"r²SCAN": -3.48, "RPBE": -3.45, "PBEsol": -3.4}, "initial-state_part_in_r²SCAN_eV": -0.94, "final-state_part_in_r²SCAN_eV": -2.54}], "in_r²SCAN": {"bader_charge_without_and_with_the_hole_e": [-0.6, 0.04], "species'_gain_of_bader_electrons_with_the_hole": 0.75, "range_of_the_like_atoms'_initial-state_shifts_from_this_one_eV": [0.0, 0.27], "correction_for_the_hole's_images_already_included_eV": -0.12}}, {"line": "F 1s", "atom": "F5", "which_is": "F in TaF5, bonded to Ta", "atoms_like_it_with_itself": 1, "bond_lengths_ang": {"Ta": [1.84]}, "height_over_the_clean_face's_outermost_heavy_atom_ang": 3.1, "binding_energy_eV": {"r²SCAN": 685.67, "RPBE": 685.62, "PBEsol": 685.67}, "shifts": [{"from": "free TaF5's F bonded to Ta (the mean of 5 such atoms, at 693.10 eV in r²SCAN, which lie from 692.56 to 693.46)", "eV": {"r²SCAN": -2.71, "RPBE": -2.72, "PBEsol": -2.68}, "initial-state_part_in_r²SCAN_eV": -0.04, "final-state_part_in_r²SCAN_eV": -2.67}], "in_r²SCAN": {"bader_charge_without_and_with_the_hole_e": [-0.62, 0.03], "species'_gain_of_bader_electrons_with_the_hole": 0.67, "correction_for_the_hole's_images_already_included_eV": -0.05}}, {"line": "Ni 2p3/2", "atom": "Ni6", "which_is": "surface Ni bonded to 5 Si, and to F of the species", "atoms_like_it_with_itself": 1, "bond_lengths_ang": {"Si": [2.23, 2.38, 2.39, 2.43, 2.58], "species F": [2.21]}, "height_over_the_clean_face's_outermost_heavy_atom_ang": 0.3, "binding_energy_eV": {"r²SCAN": 852.72, "RPBE": 852.69, "PBEsol": 852.69}, "shifts": [{"from": "the substrate's own line", "eV": {"r²SCAN": -1.02, "RPBE": -0.99, "PBEsol": -0.97}, "initial-state_part_in_r²SCAN_eV": -0.9, "final-state_part_in_r²SCAN_eV": -0.12}], "in_r²SCAN": {"bader_charge_without_and_with_the_hole_e": [-0.27, 0.11], "correction_for_the_hole's_images_already_included_eV": 0.0}}, {"line": "Si 2p3/2", "atom": "Si7", "which_is": "surface Si bonded to 4 Ni, and to F of the species", "atoms_like_it_with_itself": 1, "bond_lengths_ang": {"Ni": [2.29, 2.29, 2.37, 2.58], "species F": [1.71]}, "height_over_the_clean_face's_outermost_heavy_atom_ang": -0.1, "binding_energy_eV": {"r²SCAN": 100.58, "RPBE": 100.6, "PBEsol": 100.68}, "shifts": [{"from": "the substrate's own line", "eV": {"r²SCAN": 1.02, "RPBE": 0.92, "PBEsol": 0.91}, "initial-state_part_in_r²SCAN_eV": 0.83, "final-state_part_in_r²SCAN_eV": 0.19}], "in_r²SCAN": {"bader_charge_without_and_with_the_hole_e": [0.98, 0.33], "correction_for_the_hole's_images_already_included_eV": 0.0}}, {"line": "Ni 2p3/2", "atom": "Ni8", "which_is": "surface Ni bonded to 5 Si, and to Ta of the species", "atoms_like_it_with_itself": 1, "bond_lengths_ang": {"Si": [2.27, 2.29, 2.33, 2.4, 2.47], "species Ta": [2.53]}, "height_over_the_clean_face's_outermost_heavy_atom_ang": -0.2, "binding_energy_eV": {"r²SCAN": 853.92, "RPBE": 853.83, "PBEsol": 853.81}, "shifts": [{"from": "the substrate's own line", "eV": {"r²SCAN": 0.18, "RPBE": 0.15, "PBEsol": 0.14}, "initial-state_part_in_r²SCAN_eV": 0.14, "final-state_part_in_r²SCAN_eV": 0.04}], "in_r²SCAN": {"bader_charge_without_and_with_the_hole_e": [-0.73, -0.34], "correction_for_the_hole's_images_already_included_eV": 0.0}}], "agreement_of_the_functionals": {"shifts_whose_sign_they_agree_on": 8, "shifts_whose_sign_they_disagree_on": 0, "their_mean_span": "0.09 eV, or 4% of the shifts' mean size"}, "clean_face's_top_atoms'_binding_energies_in_r²SCAN_eV": ["Si bonded to 4 Ni and Si, 0.0 Å deep: 98.99", "Ni bonded to 4 Si, 0.0 Å deep: 852.90", "Si bonded to 5 Ni, 0.0 Å deep: 99.49", "Ni bonded to 5 Si, 0.1 Å deep: 852.82", "Ni bonded to 6 Si, 1.4 Å deep: 853.49", "Si bonded to 6 Ni and Si, 1.7 Å deep: 99.35", "Ni bonded to 6 Si, 2.0 Å deep: 853.55"], "structure": {"about": "In Å, with z along the outward normal. The atoms with lines are numbered, and the rest of the species and the slab's nearest atoms follow.", "cell_ang": [[10.179, 0.0, 0.0], [0.0, 11.095, 0.0], [0.0, 0.0, 21.0]], "atoms": ["Ta1 0.00 0.00 0.00", "F2 -0.56 2.03 -0.81", "F3 -1.92 -0.09 0.18", "F4 -0.01 1.16 1.46", "F5 0.22 -1.66 0.76", "Ni6 -2.29 -0.48 -1.96", "Si7 -0.88 1.63 -2.44", "Ni8 0.16 -0.42 -2.49", "F 1.89 0.36 -0.02", "Si -1.55 -0.70 -4.05", "Si 1.46 1.10 -3.56", "Ni 2.68 -0.40 -2.02", "Ni -2.27 2.94 -3.70", "Ni 0.28 3.23 -3.75", "Si -3.64 -2.43 -2.22", "Si -1.10 -2.54 -2.24", "Si 1.45 -2.43 -2.25", "Si -3.49 1.06 -3.40", "Ni 0.20 -2.17 -4.29", "Ni -4.91 -0.45 -2.50", "Ni 0.14 0.09 -5.46", "Si -0.73 2.24 -5.55", "Ni -2.33 -2.80 -4.32", "Ni -2.42 0.75 -5.54"]}, "run_times": ["the ground state of a slab in VASP, in PBEsol and then RPBE and then r²SCAN (86 atoms): 1,426 s on 16 vCPUs (Intel Xeon).", "a core hole of a slab in VASP, in PBEsol and then RPBE and then r²SCAN, 8 runs (86 atoms): 1,253 to 3,670 s each on 16 vCPUs (AMD EPYC, Intel Xeon)."]}